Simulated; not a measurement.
{"reaction": "[Ga(NH₂OH)₂(H₂O)₄]³⁺ + NH₂OH ⇌ [Ga(NH₂OH)₃(H₂O)₃]³⁺ + H₂O", "what": "Binding of NH₂OH, to give Ga(III) with 3 × hydroxylamine, at a net charge of +3", "ligand": {"name": "hydroxylamine", "as_a_neutral_molecule": "NH₂OH", "SMILES_without_its_movable_protons,_and_with_its_donors_numbered": "[NH2:1][O-:2]"}, "about": "An equilibrium in water at 25 °C and infinite dilution, of the sort that decides what wet etches, cleans and polishes dissolve and keep in solution. A complex here has one central atom, and is given in its lowest form found, with whatever number of bound waters that has. Ions and ligands are crossed to fill series, so many of these species would really precipitate, polymerise or react further, or form too slowly to be seen, and none of that is considered.", "series": ["Binding of NH₂OH, to give M(III) with 3 × hydroxylamine, at a net charge of +3", "Binding of L, with a charge of 0, to give Ga(III) with 3 × L, at a net charge of +3", "Binding of NH₂OH, to give Ga(III) with n × hydroxylamine, at a net charge of +3"], "method": {"solvent": "There are two models of the water, both inside a continuum. The fuller one gives each solute 12 explicit outer waters, beyond any that are bound to its centre. The other has no outer waters. The continuum has no hydrogen bonds, and hydrates small or highly charged ions too weakly, so without outer waters a reaction that neutralises charge is often too favourable by many powers of ten.", "structures": "The learned potential OrbMol-v2, with a cheap continuum and corrections from DFT, searched the number of bound waters, the donors, the protons' places, the shape and the conformation. The lowest forms were then relaxed in B3LYP-D4 by PySCF, in C-PCM water with SMD's radii, with def2-SVP on H to F, def2-TZVP on heavier atoms (less the main groups' f functions), and diffuse functions on N, chalcogens and halogens. They were ranked by their free energy in ωB97M-V, the main method, less 8 kJ/mol for each bound water, which is our estimate of its gain from outer waters. The lowest was given outer waters, as were any close second and any likely form with one or two more bound waters, which may last only among outer ones. The lowest of those was then taken, by that method and the potential's vibrations, or by DFT's own where those were in doubt. It's used in every method. The model with no outer waters uses the form from which that cluster was begun, which needn't be its own lowest. Except under its clusters, a species is described below as it is with no outer waters.", "outer_waters": "The learned potential searched about 250 arrangements of the outer waters on that form, and B3LYP-D4 relaxed the whole of the likeliest cluster in which the solute keeps its protons and ligands. Its vibrations are from one-sided differences of DFT's forces, less the potential's estimate of their anharmonic error. A solute X has the chemical potential of X(H₂O)₁₂, less that of (H₂O)₁₂ at a twelfth of the liquid's concentration. One minimum so stands for the liquid's many arrangements. Bound waters may come off as it relaxes, which leaves more than 12 outer ones, and those further ones are subtracted at water's own chemical potential. The solute's conformation isn't searched again among the waters, so it may keep an inner hydrogen bond that they would really open. A free ligand, or an ion with only water's ligands, usually has the mean of two or three independent searches. Any CCSD(T) value with outer waters is ωB97M-V's, plus what CCSD(T) changes in the reaction without them, in which each proton is for this counted as H₃O⁺ less H₂O. There is none if a species has another form among the waters.", "free_energies": "All methods share the terms for nuclear motion: a rigid rotor with B3LYP-D4's unscaled harmonic vibrations, from differences of its forces, with Grimme's free-rotor entropy for modes under about 100 cm⁻¹. Small imaginary wavenumbers, which waters' nearly free turns often give, count as real. The terms include the spin's multiplicity and the symmetry number, which for a complex and its clusters is that of its donors on the nearest ideal polyhedron, halved if it's chiral and its ligand isn't. A linear complex has the whole molecule's, if that is larger. Other forms, conformers and orbital degeneracy aren't counted. Solutes are at 1 mol/L, and water is the pure liquid.", "energies": "Final energies are single points by PySCF, in the def2-TZVPD basis with density fitting, in SMD's continuum of water at 25 °C, with SMD18's radii for Br and I and at least 2 Å for each metal. Elements past Kr have def2's scalar-relativistic core potentials, and there is no other relativity, no spin–orbit coupling and no counterpoise correction. The second continuum is C-PCM, with 1.2 times the van der Waals radii (1.32 Å for H, and at least 2.4 Å for metals) and no surface tensions. The values in a vacuum are on the same structures. There most ions with two or more negative charges don't bind their last electrons, which only the basis holds in. CCSD(T) is a composite estimate of its basis limit in a vacuum, with ωB97M-V's solvation energy added: Hartree–Fock in quadruple zeta, MP2's correlation extrapolated from triple and quadruple zeta (both by PySCF), and Psi4's DLPNO-CCSD(T) less its local MP2 in triple zeta, with its normal cut-offs, but for a tight one on pairs and looser ones on triples. The bases are jun-cc-pV(n+d)Z for H, B to F and Al to Cl, cc-pwCVnZ for the d block, and aug-cc-pwCVnZ less its highest diffuse shell for the heavier p block, with core potentials from Cu on. The d block's outer cores and the heavier p block's d shells are correlated, and other cores are frozen. On 14 small reactions of ours, the local approximation was 0.014 eV (0.6% of their mean size) from canonical CCSD(T) on average, and at most 0.04 eV (3%), and bound every complex a little too weakly.", "water": "With outer waters, a water molecule's chemical potential is the step from (H₂O)₁₂ to (H₂O)₁₃, by the means of about 16 searches of each. Without them, it's that of one molecule in the continuum, at 55.34 mol/L.", "properties": "Charges, spins and Wiberg's bond orders are of ωB97M-V's orbitals in SMD, in intrinsic atomic orbitals that are built on the free atoms' Hartree–Fock orbitals. The frontier levels are that calculation's too, where the lowest empty one is often a diffuse state, and the dipole is about the centre of mass.", "tests": "Of 464 species that were searched again with twice the starts, 13 came out over 14 kJ/mol lower with outer waters, which is 2.5 powers of ten in a constant, and 13 as much higher. The largest fall was 25 kJ/mol. Of 925 searches of outer waters on ions that had several, 1 ended over 25 kJ/mol above their middle one, or the lower of two. Such a stray is left out, but wouldn't be noticed in a complex with a ligand, which nearly always has only one. In 189 reactions with no outer waters, ωB97M-V/def2-QZVPPD was 2.9 kJ/mol from the main method on average (4.2% of their free energies' mean size). In 189 reactions with no outer waters, ωB97M-V by Psi4 was 0.9 kJ/mol from the main method on average (1.3% of their free energies' mean size).", "runs": "The runs below include those on rival forms, whose warnings needn't apply to the forms that are used."}, "results": [{"model": "with 12 outer waters", "equation": "[Ga(NH₂OH)₂(H₂O)₄]³⁺ + NH₂OH ⇌ [Ga(NH₂OH)₃(H₂O)₃]³⁺ + H₂O", "known_error": "Against 553 binding constants that were measured, or follow from measured constants, ωB97M-V's values with 12 outer waters were 2.5 powers of ten off on average (50% of their mean size), with a mean error of +1.8. The other methods' average misses were: PBE0-D3(BJ) 3.3, r²SCAN-D4 2.9, CCSD(T) 2.5 (on 131). Between like-charged cases that differ only in the ion or the ligand, the 2741 changes were off by 67% of their measured mean size, and 92% of the 1754 of a power of ten or more had the right sign. Within one oxidation state, the 2708 changes were off by 67% of their measured mean size, and 92% of the 1736 of a power of ten or more had the right sign. The check of ωB97M-V, whose marks were 2 powers of ten, 50% and 85%, was missed. For the 270 with a ligand that we class, like this one, as binding by one donor, the mean error was +0.3, with a standard deviation of 1.9. For the 7 with this ion, the mean error was +3.3, with a standard deviation of 3.2. Too few have this case's charges or this ligand to give an error for those.", "scatter": "Independent searches of one solute's outer waters scatter by about 6 kJ/mol, which here is a standard deviation of about 1.5 in the value.", "log₁₀ K of binding": {"ωB97M-V": 0.5, "PBE0-D3(BJ)": 0.8, "r²SCAN-D4": 0.5, "CCSD(T)": 0.6}, "agreement": "The 4 methods agree in sign, and span 0.3. They share the structures and the model of the water, whose errors aren't in that spread."}, {"model": "with no outer waters", "equation": "[Ga(NH₂OH)₂(H₂O)₄]³⁺ + NH₂OH ⇌ [Ga(NH₂OH)₃(H₂O)₃]³⁺ + H₂O", "known_error": "Against 553 binding constants that were measured, or follow from measured constants, ωB97M-V's values with no outer waters were 9.3 powers of ten off on average (185% of their mean size), with a mean error of +9.3. The other methods' average misses were: PBE0-D3(BJ) 10.0, r²SCAN-D4 10.1, LC-ωPBE-D3(BJ) 10.4, CCSD(T) 9.1 (on 188). Between like-charged cases that differ only in the ion or the ligand, the 2741 changes were off by 121% of their measured mean size, and 93% of the 1754 of a power of ten or more had the right sign. Within one oxidation state, the 2708 changes were off by 120% of their measured mean size, and 93% of the 1736 of a power of ten or more had the right sign. The check of ωB97M-V, whose marks were 2 powers of ten, 50% and 85%, was missed. For the 270 with a ligand that we class, like this one, as binding by one donor, the mean error was +6.9, with a standard deviation of 5.1. For the 7 with this ion, the mean error was +16.2, with a standard deviation of 8.6. Too few have this case's charges or this ligand to give an error for those.", "log₁₀ K of binding": {"ωB97M-V": 4.5, "PBE0-D3(BJ)": 5.6, "r²SCAN-D4": 5.7, "LC-ωPBE-D3(BJ)": 5.4, "CCSD(T)": 4.7}, "agreement": "The 5 methods agree in sign, and span 1.2, or 27% of ωB97M-V's value. They share the structures and the model of the water, whose errors aren't in that spread.", "in_another_continuum": {"ωB97M-V in C-PCM": 6.1}}], "free_energy's_parts_kJ_per_mol": {"ωB97M-V energy in a vacuum": -120.2, "ωB97M-V SMD solvation": 67.9, "B3LYP-D4 nuclear motion, with spin and symmetry": 26.3, "total with no outer waters": -25.9, "ωB97M-V change to the model with outer waters": 23.2, "total with 12 outer waters": -2.7}, "species": [{"species": "[Ga(NH₂OH)₂(H₂O)₄]³⁺", "spin": "singlet", "coordination_number": 6, "shape": "octahedral", "opposite_each_other": ["H₂O and H₂O", "H₂O and O on N of NH₂OH", "H₂O and O on N of NH₂OH"], "bonds_to_the_centre": [{"donor": "O on N of NH₂OH", "B3LYP-D4_lengths_Å": [1.927, 1.932], "ωB97M-V_bond_orders": [0.52, 0.52]}, {"donor": "H₂O", "B3LYP-D4_lengths_Å": [2.021, 2.026, 2.039, 2.051], "ωB97M-V_bond_orders": [0.38, 0.37, 0.36, 0.36]}], "ωB97M-V_charges_e": {"Ga": 1.35, "NH₂OH, on average": 0.34, "H₂O, on average": 0.24}, "the_ligands'_movable_protons_are_on": {"amine N": 2}, "most_positive_proton": {"on": "O", "ωB97M-V_charge_e": 0.456, "B3LYP-D4_bond_length_Å": 0.974}, "ωB97M-V_levels_eV": {"highest filled": -11.424, "lowest empty": 0.182}, "ωB97M-V_dipole_D": 9.01, "ωB97M-V_SMD_solvation_energy_kJ_per_mol": -1843.9, "CCSD_T1_diagnostic": 0.0109, "B3LYP-D4_zero_point_energy_kJ_per_mol": 499.9, "symmetry_number": 2, "searched": {"relaxations by the learned potential": 660, "constitutions ranked by DFT": 49, "forms that DFT began to relax": 9}, "its_clusters_with_outer_waters": [{"hydrogen_bonds_given_to_the_outer_waters": 11, "hydrogen_bonds_taken_from_them": 3, "ωB97M-V_charge_on_them_e": 0.75, "B3LYP-D4_bonds_to_the_centre_Å": {"O on N of NH₂OH": [1.959, 1.994], "H₂O": [1.984, 2.008, 2.029, 2.045]}, "ωB97M-V_chemical_potential_less_that_with_no_outer_waters_kJ_per_mol": -77.7}]}, {"species": "NH₂OH", "spin": "singlet", "the_ligands'_movable_protons_are_on": {"O on N": 1}, "most_positive_proton": {"on": "O", "ωB97M-V_charge_e": 0.421, "B3LYP-D4_bond_length_Å": 0.969}, "ωB97M-V_most_negative_donor's_charge_e": -0.55, "ωB97M-V_levels_eV": {"highest filled": -10.035, "lowest empty": 1.509}, "ωB97M-V_dipole_D": 0.78, "ωB97M-V_SMD_solvation_energy_kJ_per_mol": -21.9, "CCSD_T1_diagnostic": 0.0104, "B3LYP-D4_zero_point_energy_kJ_per_mol": 104.1, "symmetry_number": 1, "searched": {"relaxations by the learned potential": 132, "constitutions ranked by DFT": 2, "forms that DFT began to relax": 3}, "its_clusters_with_outer_waters": [{"hydrogen_bonds_given_to_the_outer_waters": 2, "hydrogen_bonds_taken_from_them": 2, "ωB97M-V_charge_on_them_e": -0.06, "ωB97M-V_chemical_potential_less_that_with_no_outer_waters_kJ_per_mol": 6.5}, {"hydrogen_bonds_given_to_the_outer_waters": 2, "hydrogen_bonds_taken_from_them": 2, "ωB97M-V_charge_on_them_e": -0.05, "ωB97M-V_chemical_potential_less_that_with_no_outer_waters_kJ_per_mol": 9.8}, {"hydrogen_bonds_given_to_the_outer_waters": 1, "hydrogen_bonds_taken_from_them": 2, "ωB97M-V_charge_on_them_e": -0.06, "ωB97M-V_chemical_potential_less_that_with_no_outer_waters_kJ_per_mol": 15.2}]}, {"species": "[Ga(NH₂OH)₃(H₂O)₃]³⁺", "spin": "singlet", "coordination_number": 6, "shape": "octahedral", "opposite_each_other": ["H₂O and O on N of NH₂OH", "H₂O and O on N of NH₂OH", "H₂O and O on N of NH₂OH"], "bonds_to_the_centre": [{"donor": "O on N of NH₂OH", "B3LYP-D4_lengths_Å": [1.96, 1.961, 1.962], "ωB97M-V_bond_orders": [0.48, 0.48, 0.48]}, {"donor": "H₂O", "B3LYP-D4_lengths_Å": [2.034, 2.037, 2.043], "ωB97M-V_bond_orders": [0.37, 0.37, 0.37]}], "ωB97M-V_charges_e": {"Ga": 1.31, "NH₂OH, on average": 0.33, "H₂O, on average": 0.24}, "the_ligands'_movable_protons_are_on": {"amine N": 3}, "most_positive_proton": {"on": "O", "ωB97M-V_charge_e": 0.452, "B3LYP-D4_bond_length_Å": 0.973}, "ωB97M-V_levels_eV": {"highest filled": -11.457, "lowest empty": 0.28}, "ωB97M-V_dipole_D": 5.19, "ωB97M-V_SMD_solvation_energy_kJ_per_mol": -1767.0, "CCSD_T1_diagnostic": 0.0111, "B3LYP-D4_zero_point_energy_kJ_per_mol": 551.1, "symmetry_number": 3, "searched": {"relaxations by the learned potential": 264, "constitutions ranked by DFT": 21, "forms that DFT began to relax": 9}, "B3LYP-D4_harmonic_wavenumbers_cm⁻¹": "74 80 93 101 121 126 134 145 151 169 174 194 200 205 216 235 254 264 284 285 328 352 354 404 443 445 471 474 492 501 697 715 728 1076 1077 1081 1201 1203 1210 1215 1219 1223 1503 1522 1528 1574 1576 1579 1588 1592 1592 1593 1597 1604 3243 3252 3256 3405 3406 3407 3456 3457 3458 3717 3720 3724 3791 3793 3796", "B3LYP-D4_atoms_Å": "Ga 0.000 0.000 0.000; N -2.359 -1.059 -1.200; O -1.938 -0.272 -0.135; H -2.599 -2.010 -0.877; H -3.196 -0.644 -1.635; N 0.686 0.341 -2.745; O 0.325 -0.636 -1.826; H 0.446 1.287 -2.383; H 0.188 0.187 -3.635; N -1.397 2.423 -0.562; O -0.118 1.878 -0.555; H -1.519 3.071 0.232; H -1.553 2.949 -1.435; O 0.342 -1.935 0.528; O 1.966 0.413 0.336; O -0.349 0.365 1.979; H -1.606 -1.131 -1.916; H 1.700 0.308 -2.932; H -2.111 1.668 -0.491; H 1.077 -2.385 0.076; H 0.448 -2.112 1.479; H 2.172 1.300 0.680; H 2.448 -0.220 0.896; H 0.029 1.192 2.328; H -1.282 0.349 2.256", "its_clusters_with_outer_waters": [{"hydrogen_bonds_given_to_the_outer_waters": 11, "hydrogen_bonds_taken_from_them": 4, "ωB97M-V_charge_on_them_e": 0.64, "B3LYP-D4_bonds_to_the_centre_Å": {"O on N of NH₂OH": [1.981, 1.994, 1.997], "H₂O": [2.017, 2.02, 2.024]}, "ωB97M-V_chemical_potential_less_that_with_no_outer_waters_kJ_per_mol": -53.1}], "the_first_cluster's_B3LYP-D4_atoms_Å": "Ga 0.000 0.000 0.000; N -1.848 -1.333 -1.766; O -1.799 -0.576 -0.597; H -2.071 -2.314 -1.551; H -2.582 -0.919 -2.403; N 1.180 0.608 -2.568; O 0.750 -0.467 -1.791; H 0.712 1.473 -2.241; H 0.924 0.425 -3.575; N -1.685 2.182 -0.945; O -0.366 1.860 -0.618; H -2.155 2.640 -0.131; H -1.667 2.811 -1.780; O 0.517 -1.880 0.529; O 1.770 0.693 0.694; O -0.755 0.282 1.849; H -0.926 -1.284 -2.244; H 2.202 0.723 -2.457; H -2.200 1.311 -1.162; H 1.320 -2.231 0.071; H 0.628 -2.006 1.513; H 1.782 1.672 0.835; H 2.550 0.489 0.098; H -0.565 1.182 2.245; H -1.756 0.203 1.859; O 1.269 3.363 0.836; H 1.743 4.129 0.479; H 0.602 3.081 0.160; O 3.712 0.127 -1.029; H 3.632 -0.848 -1.111; H 4.633 0.306 -0.788; O -3.643 0.033 -3.343; H -4.232 0.590 -2.811; H -3.094 0.663 -3.872; O -3.391 0.262 1.544; H -3.419 1.242 1.480; H -3.223 -0.049 0.632; O 0.255 0.074 -5.110; H -0.588 0.592 -5.080; H -0.017 -0.853 -5.190; O -1.977 1.635 -4.819; H -1.658 2.420 -4.305; H -2.360 1.991 -5.636; O 1.569 3.923 -2.738; H 2.181 3.439 -3.314; H 1.765 3.601 -1.843; O -1.099 3.665 -3.241; H -1.447 4.553 -3.413; H -0.122 3.773 -3.113; O 2.547 -2.370 -1.227; H 1.912 -1.791 -1.716; H 2.659 -3.173 -1.757; O -2.846 3.012 1.484; H -2.061 3.056 2.078; H -3.363 3.814 1.650; O -0.449 2.738 2.823; H -0.206 2.884 3.750; H 0.260 3.146 2.271; O 0.484 -1.895 3.185; H 0.034 -1.034 3.074; H 1.320 -1.690 3.632"}], "run_times": ["a search by a learned potential (OrbMol-v2, with a cheap continuum), with single points by B3LYP-D4 in C-PCM water in PySCF (26 atoms): 250 s on 16 vCPUs (Intel Xeon).", "relaxation of the likeliest forms by B3LYP-D4 in C-PCM water, in PySCF, 2 runs (23 to 25 atoms): 774 to 863 s each on 8 vCPUs (AMD EPYC).", "a search by a learned potential (OrbMol-v2, with a cheap continuum), with single points and forces by B3LYP-D4 in C-PCM water in PySCF, 3 runs (25 to 26 atoms): 304 to 506 s each on 16 vCPUs (AMD EPYC, Intel Xeon).", "a search by a learned potential (OrbMol-v2, with a cheap continuum), with single points by B3LYP-D4 in C-PCM water in PySCF, 2 runs (3 to 5 atoms): 18 to 40 s each on 8 vCPUs (AMD EPYC).", "relaxation of the likeliest forms by B3LYP-D4 in C-PCM water, in PySCF, 2 runs (3 to 5 atoms): 17 to 33 s each on 4 vCPUs (AMD EPYC).", "vibrations by B3LYP-D4 in C-PCM water, in PySCF, 2 runs (3 to 5 atoms): 5 to 11 s each on 4 vCPUs (AMD EPYC).", "def2-TZVPD single points in PySCF, in four functionals in SMD water, and in ωB97M-V also in C-PCM and a vacuum, 11 runs (3 to 25 atoms): 11 to 797 s each on 4 vCPUs (AMD EPYC, Intel Xeon).", "vibrations by B3LYP-D4 in C-PCM water, in PySCF, 2 runs (23 to 25 atoms): 548 to 1,184 s each on 16 vCPUs (AMD EPYC).", "a search of outer waters by a learned potential (OrbMol-v2, with a cheap continuum), 5 runs (41 to 61 atoms): 557 to 1,171 s each on 32 vCPUs (AMD EPYC).", "relaxation with outer waters by B3LYP-D4 in C-PCM water, in PySCF, 5 runs (41 to 61 atoms): 406 to 1,774 s each on 16 vCPUs (AMD EPYC).", "vibrations with outer waters by B3LYP-D4 in C-PCM water, in PySCF, 9 runs (41 to 61 atoms): 809 to 2,292 s each on 32 vCPUs (AMD EPYC, Intel Xeon).", "def2-TZVPD single points in PySCF, in three functionals in SMD water, 2 runs (59 to 61 atoms): 698 to 701 s each on 32 vCPUs (AMD EPYC).", "def2-TZVPD single points in PySCF, in three functionals in SMD water, 3 runs (41 atoms): 702 to 901 s each on 8 vCPUs (AMD EPYC, Intel Xeon)."]}